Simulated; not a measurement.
{"material": "A monolayer of CuInP₂Se₆, of CuInP₂S₆'s type, at −1% biaxial strain", "series": ["A monolayer of CuInP₂Se₆: the biaxial strain changes"], "method": "Plane-wave PAW DFT in VASP, with static nuclei and a dipole correction, for a free-standing layer. It's relaxed in r²SCAN+rVV10 at 600 eV and 6×6 k-points, and everything is relaxed again in each of r²SCAN, PBEsol and LDA. The strain is from each method's own relaxed lattice (positive is tensile), and is held. No larger cell was tried, so an antipolar or other form could lie lower. HSE06 gives single points on the r²SCAN+rVV10 structures, at 600 eV and 6×6 k-points. Levels are generalised Kohn–Sham ones, on the mesh and the lines of symmetry, or for HSE06 on its mesh and at the main method's edges and valleys. Spin–orbit coupling is left out unless it's named, and starts with spin were tried in r²SCAN+rVV10. The layer's type of structure is assumed, and it may never have been made in that form. The polar form is tested by shaking it and relaxing it again without symmetry, in one cell. A reversal is the same in every cell, on the polar form's lattice. Its path is a climbing-image elastic band without symmetry, by way of the lowest of several forms that lie midway between the polarities. Any other of those that lies under that band's top gets a band too, and the lowest top, to within 1%, is the barrier. It's tested for a lower way beside it, by its curvatures or, if it's a midway form, by a shake. HSE06's barrier is only the highest of its energies at the summits and wells of r²SCAN+rVV10's path, and not its own saddle's. Real layers switch by nuclei and moving walls, so the barrier gives no coercive field or Curie temperature. The FFT grids are set by hand, so that compared runs share them, and VASP warns wherever one is under its accurate size.", "definitions": "The cell is hexagonal, with 10 atoms. The polar shift is the height of the mobile ion (Cu or Ag) over the middle of the chalcogens' two planes. The potential's step is the electrostatic potential in the vacuum above less that below, and so is positive where the dipole points up. An electron's vacuum level is that much higher below than above. The polarisation is the dipole per area, which is ε₀ times the step. The barrier is the top of the path over the polar form, with that form's lattice held.", "known_errors": ["Against measurements, r²SCAN+rVV10's mean absolute error, as a share of their mean, is 0.4% for lattice constants (16 values; 8% in changes between like cases, with 15 of 16 the right way; mark met); 21% for polar displacements in the types of NbOI₂ and CuInP₂S₆ (8 values, mostly too low; 33% in changes between like cases, with 5 of 5 the right way; mark missed); 5% for the metals' pairing in NbOI₂'s type (3 values, mostly too high; 16% in changes between like cases, with 3 of 3 the right way; mark met); and it's right on whether one cell is polar, antipolar or centred for 17 of 17 compounds (mark met). The marks are our own, and were set beforehand. Nearly all those measurements are of bulk crystals, and some at room temperature. They don't include the lattices of SnS, SnSe, GeS or GeSe, on which the methods differ far more.", "Polarisations and barriers weren't checked against measurements. In an early sample of these monolayers, r²SCAN+rVV10's barriers differ from the RPA's by 4.6% (4 cases, mostly above, and 8% at worst). A barrier depends steeply on the lattice. Repeats with other shakes and four times the search found no lower form, and moved the relaxed barriers by up to 0.2 meV a cell in SnS, GeSe and In₂Se₃, and 2.5 meV (0.9%) in CuInP₂S₆.", "In an early sample, Quantum ESPRESSO differs from VASP by 0.1% (2 cases, mostly below, and 0.8% at worst) in the polarisation, and 3.0% (2 cases, and 47% at worst) in the barrier. Each such percentage is the sum of the differences' sizes over the sum of the values'. A later case can differ by more than the sample's worst.", "Band edges and gaps weren't checked against measurements. These methods' gaps, HSE06's included, are usually under a free layer's quasiparticle gap."], "verdict": {"r²SCAN+rVV10": "The polar form is a local minimum.", "r²SCAN": "The polar form is a local minimum.", "PBEsol": "The polar form is a local minimum.", "LDA": "The polar form is a local minimum.", "methods_agree_on_whether_it_has_a_stable_polar_form": "yes"}, "form_relaxed_from_a_polar_start": {"r²SCAN+rVV10": {"lattice_A": [6.351], "thickness_A": 3.52, "polar_shift_A": 1.298}, "r²SCAN": {"lattice_A": [6.383], "thickness_A": 3.53, "polar_shift_A": 1.345}, "PBEsol": {"lattice_A": [6.303], "thickness_A": 3.5, "polar_shift_A": 1.296}, "LDA": {"lattice_A": [6.24], "thickness_A": 3.47, "polar_shift_A": 1.304}, "r²SCAN+rVV10_bonds_A": ["In: 3 Se at 2.70, 3 Se at 2.84", "Cu: 3 Se at 2.33"], "tension_along_x_and_y_N_per_m": {"r²SCAN+rVV10": [-0.95, -0.95], "r²SCAN": [-0.9, -0.9], "PBEsol": [-0.92, -0.92], "LDA": [-1.04, -1.04]}, "polarisation_pC_per_m": {"r²SCAN+rVV10": 3.33, "r²SCAN": 3.43, "PBEsol": 2.83, "LDA": 2.82, "HSE06": 3.31}, "potential's_step_V": {"r²SCAN+rVV10": 0.376, "r²SCAN": 0.387, "PBEsol": 0.319, "LDA": 0.318, "HSE06": 0.374}, "gap_eV": {"r²SCAN+rVV10": 1.474, "r²SCAN": 1.465, "PBEsol": 1.027, "PBEsol with spin–orbit coupling": 0.967, "LDA": 0.992, "HSE06": 2.097}, "valence_and_conduction_edges_against_the_vacuum_above_eV": {"r²SCAN+rVV10": [-5.521, -4.047], "r²SCAN": [-5.548, -4.083], "PBEsol": [-5.278, -4.251], "PBEsol with spin–orbit coupling": [-5.212, -4.245], "LDA": [-5.422, -4.431], "HSE06": [-5.958, -3.861]}, "their_places": {"r²SCAN+rVV10": ["Γ", "Γ"], "PBEsol with spin–orbit coupling": ["Γ", "Γ"], "HSE06": ["Γ", "Γ"]}}, "other_forms'_energies_on_that_lattice_meV_per_cell": {"with no polar shift": {"r²SCAN+rVV10": 83.31, "r²SCAN": 134.12, "PBEsol": 36.06, "LDA": 25.83, "HSE06": 69.41}, "with the mobile ion in the middle plane, moved towards the other metal": {"r²SCAN+rVV10": 74.11, "r²SCAN": 110.45, "PBEsol": 35.3, "LDA": 37.85}, "with the mobile ion in the middle plane, moved towards the phosphorus": {"r²SCAN+rVV10": "relaxes to no shift", "r²SCAN": 134.94, "PBEsol": "relaxes to no shift", "LDA": "relaxes to no shift"}}, "reversal_with_the_lattice_held": {"barrier_meV_per_cell": {"r²SCAN+rVV10": 83.31, "r²SCAN": 134.12, "PBEsol": 40.29, "LDA": 32.15, "HSE06": 69.41}, "methods_agree_that_the_top_is_above_the_polar_form": "yes", "route": {"r²SCAN+rVV10": "By the form with no polar shift, which is its top to within 0.5 meV. A band started by way of the form with the mobile ion in the middle plane, moved towards the other metal, or of any lower one that a shake of it led to, has its top at 91.8 meV.", "r²SCAN": "By the form with no polar shift, which is its top to within 0.5 meV. A band started by way of the form with the mobile ion in the middle plane, moved towards the other metal, or of any lower one that a shake of it led to, has its top at 136.1 meV.", "PBEsol": "By the form with no polar shift, with a top on each side of that. A band started by way of the form with the mobile ion in the middle plane, moved towards the other metal, or of any lower one that a shake of it led to, has its top at 58.3 meV.", "LDA": "By the form with no polar shift, with a top on each side of that."}, "r²SCAN+rVV10_path": {"note": "The second half is the first one's image.", "distance_over_all_atoms_A": [0.0, 0.28, 0.55, 0.83, 1.1, 1.39], "energy_meV_per_cell": [0.0, 17.1, 46.4, 68.9, 80.8, 83.3], "polar_shift_A": [1.3, 1.03, 0.77, 0.51, 0.27, 0.0], "potential's_step_V": [0.38, 0.34, 0.27, 0.19, 0.09, 0.0], "bonds_at_the_top_A": ["Cu: 6 Se at 2.66", "In: 6 Se at 2.77"], "largest_force_left_at_the_top_eV_per_A": 0.002}}, "r²SCAN+rVV10_structure_relaxed_from_a_polar_start": {"cell_A": [[5.5005, -3.1757, 0.0], [5.5005, 3.1757, 0.0], [0.0, 0.0, 18.0]], "fractional_positions": {"Cu": "0.3333 0.3333 0.5722", "In": "0.6667 0.6667 0.4849", "P": "0.0000 0.0000 0.5597; 0.0000 0.0000 0.4346", "Se": "0.9686 0.3453 0.5978; 0.6574 0.3159 0.4024; 0.6861 0.9686 0.5978; 0.0267 0.6574 0.4024; 0.3453 0.6861 0.5978; 0.3159 0.0267 0.4024"}}, "run_times": ["r²SCAN+rVV10 relaxation in VASP, 4 runs (10 atoms): 776 to 1,258 s each on 32 vCPUs (AMD EPYC, Intel Xeon).", "r²SCAN+rVV10 relaxation in VASP, 7 runs (10 atoms): 475 to 1,954 s each on 16 vCPUs (AMD EPYC, Intel Xeon).", "r²SCAN+rVV10 single point and bands in VASP (10 atoms): 365 s on 32 vCPUs (AMD EPYC).", "r²SCAN+rVV10 elastic band in VASP, 5 runs (10 atoms): 1,566 to 3,469 s each on 32 vCPUs (AMD EPYC, Intel Xeon).", "r²SCAN relaxation in VASP, 7 runs (10 atoms): 582 to 1,949 s each on 16 vCPUs (AMD EPYC).", "r²SCAN single point and bands in VASP (10 atoms): 396 s on 32 vCPUs (Intel Xeon).", "r²SCAN relaxation in VASP, 3 runs (10 atoms): 713 to 994 s each on 32 vCPUs (AMD EPYC).", "r²SCAN elastic band in VASP, 4 runs (10 atoms): 1,898 to 3,730 s each on 32 vCPUs (AMD EPYC).", "PBEsol relaxation in VASP, 3 runs (10 atoms): 478 to 614 s each on 8 vCPUs (AMD EPYC).", "PBEsol single point and bands in VASP (10 atoms): 357 s on 16 vCPUs (AMD EPYC).", "PBEsol single point and bands with spin–orbit coupling in VASP (10 atoms): 502 s on 32 vCPUs (AMD EPYC).", "PBEsol relaxation in VASP, 6 runs (10 atoms): 598 to 1,513 s each on 16 vCPUs (AMD EPYC, Intel Xeon).", "PBEsol elastic band in VASP, 5 runs (10 atoms): 1,843 to 3,058 s each on 32 vCPUs (AMD EPYC, Intel Xeon).", "LDA relaxation in VASP, 3 runs (10 atoms): 332 to 602 s each on 8 vCPUs (AMD EPYC, Intel Xeon).", "LDA single point and bands in VASP (10 atoms): 229 s on 16 vCPUs (Intel Xeon).", "LDA relaxation in VASP, 5 runs (10 atoms): 660 to 1,460 s each on 16 vCPUs (AMD EPYC, Intel Xeon).", "LDA elastic band in VASP, 3 runs (10 atoms): 1,672 to 2,514 s each on 32 vCPUs (AMD EPYC).", "HSE06 single point in VASP, 2 runs (10 atoms): 1,740 to 2,104 s each on 32 vCPUs (Intel Xeon).", "r²SCAN+rVV10 single points with spin in VASP, 2 runs (10 atoms): 380 to 489 s each on 16 vCPUs (AMD EPYC)."]}